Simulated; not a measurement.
{"series": "dissociative adsorption, as the reaction changes (crystal: InP; face: (001)-2×4 with mixed dimers; cover of the other sites: none; at the two atoms of one dimer (bare In and bare P))", "what_changes": "the reaction", "about": "These values are gathered from the members' own records, and the series may have further members that aren't given here. A pair of members is compared in the methods that have both. The methods disagree on it if two put it in opposite orders, each by more than any stated margin, and it's otherwise too close to tell if one is within that margin. Signs are counted likewise. A percentage is null where the mean size is within the margin. Agreement between methods doesn't show that they're right.", "quantities": [{"quantity": "the barrier from the lowest earlier minimum on the surface to the saddle, in eV"}, {"quantity": "the largest rise on the whole way from the reactants to the products, any desorption included, in eV"}, {"quantity": "the saddle's energy from the gas, in eV"}, {"quantity": "the adsorption energy, in eV", "methods_and_checks": ["Plane-wave PAW DFT on slabs in VASP 6.6.1, with no zero-point terms. A learned potential proposed the structures, r²SCAN+rVV10 converged them, and any other method is a single point on those. This sort of step missed our check against measurements. Against 3 measured activation energies of hydrides' and HCl's sticking on Si(001) and Ge(001), with zero-point terms added and the lowest of our mechanisms for each, r²SCAN+rVV10 was off by 0.33 eV on average (98% of their mean size), and too low in each. On the same structures the error was 0.26 eV (77%) in HSE06-D3(BJ), 0.21 eV (62%) in rev-vdW-DF2, 0.19 eV (57%) in RPBE. An apparent activation energy of sticking is only a rough measure of the saddle's energy from the gas. These checks, and any counts of repeated searches, are from calculations in our DFT code, another code. On our DFT code's structures for 81 cases, VASP's barriers and energies differed from that code's by a mean 0.016 eV in r²SCAN+rVV10 (1.4% of their mean size), by 0.009 eV or less in HSE06-D3(BJ) and RPBE (under 1%), and by 0.031 eV in rev-vdW-DF2 (3%). In the 38 quickest of 64 cases that were repeated whole, r²SCAN+rVV10's values differed by a median 0.013 eV (1%). But three of those searches ended with another path or site, and had values up to fourfold, or 1.5 eV, apart. RPBE has no dispersion term, so can put a state that dispersion binds, as it does a large adsorbed molecule, far too high. The methods' agreement is therefore also counted without it."], "members": [{"member": "As(CH₃)₃(g) → As(CH₃)₂* + CH₃*", "note": "Its reaction energy is for the product in which As(CH₃)₂ goes to the In atom and CH₃ to the P atom, and its other values are for a path on which As(CH₃)₂ goes to the P atom and CH₃ to the In atom.", "r²SCAN+rVV10": -0.91, "HSE06-D3(BJ)": -1.04, "rev-vdW-DF2": -0.76, "RPBE": -0.35}, {"member": "AsH₂C(CH₃)₃(g) → AsH₂* + C(CH₃)₃*", "r²SCAN+rVV10": -0.91, "HSE06-D3(BJ)": -1.12, "rev-vdW-DF2": -0.77, "RPBE": 0.05}, {"member": "Bi(CH₃)₃(g) → Bi(CH₃)₂* + CH₃*", "r²SCAN+rVV10": -0.62, "HSE06-D3(BJ)": -0.78, "rev-vdW-DF2": -0.53, "RPBE": -0.09}, {"member": "GeH₄(g) → GeH₃* + H*", "r²SCAN+rVV10": -0.33, "HSE06-D3(BJ)": -0.42, "rev-vdW-DF2": -0.29, "RPBE": 0.11}, {"member": "H₂Se(g) → SeH* + H*", "r²SCAN+rVV10": -0.56, "HSE06-D3(BJ)": -0.65, "rev-vdW-DF2": -0.52, "RPBE": -0.06}, {"member": "NH₂N(CH₃)₂(g) → NH₂* + N(CH₃)₂*", "note": "Its own record lists a doubt. Its reaction energy is for the product in which NH₂ goes to the In atom and N(CH₃)₂ to the P atom, and its other values are for a path on which NH₂ goes to the P atom and N(CH₃)₂ to the In atom.", "r²SCAN+rVV10": -1.13, "HSE06-D3(BJ)": -1.07, "rev-vdW-DF2": -0.97, "RPBE": -0.38}, {"member": "NH₃(g) → NH₂* + H*", "r²SCAN+rVV10": -0.87, "HSE06-D3(BJ)": -0.84, "rev-vdW-DF2": -0.74, "RPBE": -0.4}, {"member": "SbH₃(g) → SbH₂* + H*", "r²SCAN+rVV10": -0.54, "HSE06-D3(BJ)": -0.72, "rev-vdW-DF2": -0.48, "RPBE": -0.02}, {"member": "Te(C₂H₅)₂(g) → TeC₂H₅* + C₂H₅*", "r²SCAN+rVV10": -1.14, "HSE06-D3(BJ)": -1.27, "rev-vdW-DF2": -1.05, "RPBE": -0.33}], "agreement": {"margin": 0.03, "all methods but RPBE": {"on_each_member's_sign": {"agree": 9, "disagree": 0}, "on_each_pair's_order": {"agree": 28, "disagree": 2, "too_close_to_tell": 6}}, "all methods": {"on_each_member's_sign": {"agree": 6, "disagree": 2, "too_close_to_tell": 1}, "on_each_pair's_order": {"agree": 22, "disagree": 10, "too_close_to_tell": 4}}, "HSE06-D3(BJ) against r²SCAN+rVV10": {"on_each_member's_sign": {"agree": 9, "disagree": 0}, "on_each_pair's_order": {"agree": 31, "disagree": 1, "too_close_to_tell": 4}, "mean_difference": -0.1, "mean_absolute_difference_as_percent_of_the_mean_size": 15.4, "mean_absolute_difference_in_changes_between_members_as_percent_of_their_mean_size": 31.5}, "rev-vdW-DF2 against r²SCAN+rVV10": {"on_each_member's_sign": {"agree": 9, "disagree": 0}, "on_each_pair's_order": {"agree": 30, "disagree": 0, "too_close_to_tell": 6}, "mean_difference": 0.1, "mean_absolute_difference_as_percent_of_the_mean_size": 12.8, "mean_absolute_difference_in_changes_between_members_as_percent_of_their_mean_size": 16.8}, "RPBE against r²SCAN+rVV10": {"on_each_member's_sign": {"agree": 6, "disagree": 2, "too_close_to_tell": 1}, "on_each_pair's_order": {"agree": 23, "disagree": 6, "too_close_to_tell": 7}, "mean_difference": 0.616, "mean_absolute_difference_as_percent_of_the_mean_size": 79.0, "mean_absolute_difference_in_changes_between_members_as_percent_of_their_mean_size": 60.7}}}, {"quantity": "the reaction energy, in eV", "methods_and_checks": ["Plane-wave PAW DFT on slabs in VASP 6.6.1, with no zero-point terms. A learned potential proposed the structures, r²SCAN+rVV10 converged them, and any other method is a single point on those. This sort of step missed our check against measurements. Against 3 measured activation energies of hydrides' and HCl's sticking on Si(001) and Ge(001), with zero-point terms added and the lowest of our mechanisms for each, r²SCAN+rVV10 was off by 0.33 eV on average (98% of their mean size), and too low in each. On the same structures the error was 0.26 eV (77%) in HSE06-D3(BJ), 0.21 eV (62%) in rev-vdW-DF2, 0.19 eV (57%) in RPBE. An apparent activation energy of sticking is only a rough measure of the saddle's energy from the gas. These checks, and any counts of repeated searches, are from calculations in our DFT code, another code. On our DFT code's structures for 81 cases, VASP's barriers and energies differed from that code's by a mean 0.016 eV in r²SCAN+rVV10 (1.4% of their mean size), by 0.009 eV or less in HSE06-D3(BJ) and RPBE (under 1%), and by 0.031 eV in rev-vdW-DF2 (3%). In the 38 quickest of 64 cases that were repeated whole, r²SCAN+rVV10's values differed by a median 0.013 eV (1%). But three of those searches ended with another path or site, and had values up to fourfold, or 1.5 eV, apart. RPBE has no dispersion term, so can put a state that dispersion binds, as it does a large adsorbed molecule, far too high. The methods' agreement is therefore also counted without it."], "members": [{"member": "As(CH₃)₃(g) → As(CH₃)₂* + CH₃*", "note": "Its reaction energy is for the product in which As(CH₃)₂ goes to the In atom and CH₃ to the P atom, and its other values are for a path on which As(CH₃)₂ goes to the P atom and CH₃ to the In atom.", "r²SCAN+rVV10": -0.97, "HSE06-D3(BJ)": -1.13, "rev-vdW-DF2": -0.88, "RPBE": -0.4}, {"member": "AsH₂C(CH₃)₃(g) → AsH₂* + C(CH₃)₃*", "r²SCAN+rVV10": -1.36, "HSE06-D3(BJ)": -1.56, "rev-vdW-DF2": -1.22, "RPBE": -0.44}, {"member": "Bi(CH₃)₃(g) → Bi(CH₃)₂* + CH₃*", "r²SCAN+rVV10": -1.34, "HSE06-D3(BJ)": -1.56, "rev-vdW-DF2": -1.25, "RPBE": -0.74}, {"member": "GeH₄(g) → GeH₃* + H*", "r²SCAN+rVV10": -0.89, "HSE06-D3(BJ)": -0.97, "rev-vdW-DF2": -0.76, "RPBE": -0.54}, {"member": "H₂Se(g) → SeH* + H*", "r²SCAN+rVV10": -1.39, "HSE06-D3(BJ)": -1.47, "rev-vdW-DF2": -1.24, "RPBE": -1.0}, {"member": "NH₂N(CH₃)₂(g) → NH₂* + N(CH₃)₂*", "note": "Its own record lists a doubt. Its reaction energy is for the product in which NH₂ goes to the In atom and N(CH₃)₂ to the P atom, and its other values are for a path on which NH₂ goes to the P atom and N(CH₃)₂ to the In atom.", "r²SCAN+rVV10": -1.64, "HSE06-D3(BJ)": -1.63, "rev-vdW-DF2": -1.47, "RPBE": -0.84}, {"member": "NH₃(g) → NH₂* + H*", "r²SCAN+rVV10": -0.12, "HSE06-D3(BJ)": -0.08, "rev-vdW-DF2": 0.0, "RPBE": 0.21}, {"member": "SbH₃(g) → SbH₂* + H*", "r²SCAN+rVV10": -1.26, "HSE06-D3(BJ)": -1.4, "rev-vdW-DF2": -1.13, "RPBE": -0.88}, {"member": "Te(C₂H₅)₂(g) → TeC₂H₅* + C₂H₅*", "r²SCAN+rVV10": -1.81, "HSE06-D3(BJ)": -2.01, "rev-vdW-DF2": -1.64, "RPBE": -0.97}], "agreement": {"margin": 0.03, "all methods but RPBE": {"on_each_member's_sign": {"agree": 8, "disagree": 0, "too_close_to_tell": 1}, "on_each_pair's_order": {"agree": 33, "disagree": 1, "too_close_to_tell": 2}}, "all methods": {"on_each_member's_sign": {"agree": 8, "disagree": 1}, "on_each_pair's_order": {"agree": 26, "disagree": 8, "too_close_to_tell": 2}}, "HSE06-D3(BJ) against r²SCAN+rVV10": {"on_each_member's_sign": {"agree": 9, "disagree": 0}, "on_each_pair's_order": {"agree": 33, "disagree": 1, "too_close_to_tell": 2}, "mean_difference": -0.114, "mean_absolute_difference_as_percent_of_the_mean_size": 10.5, "mean_absolute_difference_in_changes_between_members_as_percent_of_their_mean_size": 20.0}, "rev-vdW-DF2 against r²SCAN+rVV10": {"on_each_member's_sign": {"agree": 8, "disagree": 0, "too_close_to_tell": 1}, "on_each_pair's_order": {"agree": 33, "disagree": 0, "too_close_to_tell": 3}, "mean_difference": 0.132, "mean_absolute_difference_as_percent_of_the_mean_size": 11.0, "mean_absolute_difference_in_changes_between_members_as_percent_of_their_mean_size": 6.3}, "RPBE against r²SCAN+rVV10": {"on_each_member's_sign": {"agree": 8, "disagree": 1}, "on_each_pair's_order": {"agree": 27, "disagree": 6, "too_close_to_tell": 3}, "mean_difference": 0.576, "mean_absolute_difference_as_percent_of_the_mean_size": 48.1, "mean_absolute_difference_in_changes_between_members_as_percent_of_their_mean_size": 49.0}}}]}